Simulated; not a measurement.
{"formula": "PtSb2", "space_group": "Pa-3", "property": "relaxed structure and ground state", "method": {"name": "PBEsol", "program": "dft", "in_general": "The crystal is relaxed with density functional theory in a plane-wave PAW code, using PBEsol, a GGA functional, with spin. DFT starts from a learned potential's guess (PET-MAD or PET-OMat) where that lies near the starting structure, and from the starting structure too where the guess goes far. A few collinear magnetic orders are tried wherever a moment survives, and the relaxation keeps the starting symmetry unless such an order lowers it. All this is at 0 K, for perfectly ordered crystals, without zero-point energy, spin–orbit coupling, a Hubbard U or long-range dispersion forces."}, "structure": {"cell": {"a": 6.463}, "sites": [["Pt", "4a", 0, 0, 0], ["Sb", "8c", 0.3745, 0.3745, 0.3745]], "relaxed_in": "PBEsol", "starting_structure": "a measured one from the Crystallography Open Database", "before_relaxation": {"space_group": "Pa-3", "cell": {"a": 6.442}, "sites": [["Pt", "4a", 0, 0, 0], ["Sb", "8c", 0.3753, 0.3753, 0.3753]]}}, "values": {"volume_Å3_per_atom": 22.5, "density_g_per_cm3": 10.79, "formation_energy_eV_per_atom": -0.497, "band_gap_eV": 0.0, "magnetic_order": "none"}, "measured": ["Measured at an unlisted temperature: a = 6.442 Å (Zeitschrift für anorganische und allgemeine Chemie, 1994; COD 9012348). The relaxed volume is 1.0% larger. In the measured cell, the relaxed fractional coordinates put every atom within 0.01 Å of its measured place."], "notes_on_the_results": {"notes": ["Relaxed PtSb₂: space group Pa-3, 12 atoms in the primitive cell, 22.50 Å³ per atom, 10.79 g/cm³", "Neighbours: Pt has 6 Sb at 2.68 Å [octahedron, angles 85 to 95°]. Sb has 3 Pt at 2.68 Å and 1 Sb at 2.81 Å.", "Formation energy: −0.497 eV per atom, from fcc Pt (space group Fm-3m) and rhombohedral Sb (space group R-3m).", "Magnetism: no moments. No lower state came from starting with parallel spins.", "Band gap (PBEsol): none, as the valence and conduction bands overlap, by at least 0.16 eV. The density of states at the Fermi level, averaged over about 0.1 eV, is 0.10 per eV per atom."]}, "run_times": {"this_calculation": ["PBEsol single point, 5 runs (12 atoms): from 5 s (128 k-points, light settings) to 24 s (128 k-points, spin-polarised, light settings) on 4 vCPUs (Intel Xeon), summing to 67 s.", "PBEsol relaxation (12 atoms, 128 k-points, 6 steps): 49 s on 4 vCPUs (Intel Xeon).", "PBEsol single point with band energies, 3 runs (12 atoms, 250 k-points): from 18 s (bands at 7 k-points) to 24 s (bands at 24 k-points) on 4 vCPUs (Intel Xeon), summing to 63 s.", "PBEsol single point with band energies (12 atoms, 250 k-points, bands at 164 k-points): 36 s on 16 vCPUs (Intel Xeon).", "Together these used 22 vCPU-minutes."]}}